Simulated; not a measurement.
{"formula": "Ti3Ir4Al", "space_group": "Pmma", "property": "Mössbauer parameters", "of": {"nucleus": "193Ir"}, "method": {"name": "r²SCAN", "program": "dft", "known_error": "These runs use's own PAW data, which differ from the ground state's."}, "notes": ["Spin–orbit coupling is left out, which can move the gradients at and beside Ir. In our tests it moved some heavy elements' by next to nothing, and Bi's in Bi₂Se₃ by over half.", "Where the asymmetry is near 1, the signs and Vzz's axis say little."], "values": {"sites": {"Ir1": {"isomer_shift_mm_per_s": 0.99, "quadrupole_splitting_mm_per_s": 2.25, "Vzz_1e21_V_per_m2": 13.5, "asymmetry": 0.72, "Vzz_axis": "at 43° to its shortest bond (to Ti)"}, "Ir2": {"isomer_shift_mm_per_s": 0.85, "quadrupole_splitting_mm_per_s": 1.32, "Vzz_1e21_V_per_m2": 7.67, "asymmetry": 0.86, "Vzz_axis": "at 22° to its shortest bond (to Ti)"}}, "mean_isomer_shift_mm_per_s": 0.92}, "structure": {"cell": {"a": 8.899, "b": 5.82, "c": 4.517}, "sites": [["Ti", "2a", 0, 0, 0], ["Ti", "2e", 0.25, 0, 0.4434], ["Ti", "2f", 0.25, 0.5, 0.4289], ["Ir", "4h", 0, 0.2488, 0.5], ["Ir", "4k", 0.25, 0.2526, 0.9273], ["Al", "2b", 0, 0.5, 0]], "relaxed_in": "r²SCAN", "starting_structure": "a calculated one from the Alexandria database"}, "ground_state": {"method": "r²SCAN", "program": "dft", "energy_above_hull_meV_per_atom": 69, "magnetic_order": "none"}, "notes_on_the_results": {"notes": ["The parameters are for atoms at rest. Velocities are for the γ ray of 73 keV. The splitting has the sign of eQVzz, for the ground level's tabulated quadrupole moment Q of +751 mb (Stone, IAEA, INDC(NDS)-0833, 2021). A site's number counts its element's sites in the structure's order.", "By Löwdin's projections in the DFT code, Ir1's d orbitals hold 8.04 electrons, and dxy + dx²−y² − (dxz + dyz)/2 − dz² is −0.08, with z along the axis of Vzz; Ir2's d orbitals hold 8.03 electrons, and dxy + dx²−y² − (dxz + dyz)/2 − dz² is 0.00, with z along the axis of Vzz. These counts move charge from anions to cations, so they compare only between sites with like neighbours, and to about 0.03 electron. A positive imbalance makes Vzz more positive, but uneven p orbitals, which aren't counted, often outweigh it.", "The isomer shift is against Ir metal, from the density at the nucleus by a straight line that is fitted to the measured shifts of 7 sites. So few sites make the known error itself unsure, and five of them are complex ions, which we calculated in salts of our own choice."]}, "run_times": {"this_property": ["r²SCAN single point with electric field gradients (16 atoms, 800 k-points): 6.6 min on 4 vCPUs (Intel Xeon).", "r²SCAN single point with electric field gradients on a coarser k-mesh as a check (16 atoms, 378 k-points): 99 s on 4 vCPUs (Intel Xeon).", "r²SCAN single point (16 atoms, 378 k-points): 25 s on 16 vCPUs (Intel Xeon).", "Together these used 40 vCPU-minutes."]}}